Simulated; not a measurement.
{"formula": "Zr12TaIn3", "space_group": "P4/mmm", "property": "relaxed structure and formation energy", "method": {"name": "r²SCAN", "program": "dft", "known_error": "On alloys and other crystals with few anions or none in our tests, it missed measured formation enthalpies by 0.05 eV per atom and volumes by 1.5% on average. Its competing phases and elements may have used any of our builds. Put on one zero, their energies agreed within 0.13 meV per atom in nine of ten, but about one magnetic run in fifty ended in another state."}, "notes": ["A learned potential took the relaxation's first steps, and DFT finished it. No distortion of lower symmetry was looked for, except any that an order of spins or orbitals brings, so the crystal may be unstable against one.", "The values with spin–orbit coupling rest on a further run, with no atom moved. All the others leave it out.", "The hull is built from a list of measured and predicted phases of these elements, in the same method. Most of those were relaxed by a learned potential and then loosely by DFT, which in a few left the potential's cell as it was.", "In our tests the cohesive energies of 22 transition metals missed by 0.4 eV per atom on average, and a compound carries its elements' errors in proportion.", "The states at the Fermi level are averaged over about 0.1 eV.", "A label such as Zr1 counts that element's sites, in the structure's order.", "The formation energy is relative to ω-Zr (lower in r²SCAN than its usual form), bcc Ta and tetragonal In.", "Our list of phases has no other structure of this formula, so none was compared."], "values": {"formation_energy_eV_per_atom": -0.175, "energy_above_hull_meV_per_atom": 49, "cohesive_energy_eV_per_atom": 5.39, "band_gap_eV": 0.0, "states_at_fermi_level_per_eV_per_atom": 0.9, "unenhanced_sommerfeld_coefficient_mJ_per_K2_per_mol_of_atoms": 2.12, "density_g_per_cm3": 7.54, "volume_Å3_per_atom": 22.3, "magnetic_order": "none", "formation_energy_with_spin_orbit_eV_per_atom": -0.179, "band_gap_with_spin_orbit_eV": 0.0, "states_at_fermi_level_with_spin_orbit_per_eV_per_atom": 0.91, "dimensions_of_bonding": 3, "is_polar": false, "nearest_neighbours_Å": {"Zr–Ta": 3.12, "Zr–Zr": 3.12, "Zr–In": 3.15}, "neighbours": {"Zr1": "8 Zr at 3.12 Å and 4 Ta at 3.15 Å [cuboctahedron]", "Zr2 and Zr5": "8 Zr at 3.14 to 3.15 Å and 4 In at 3.15 to 3.17 Å [cuboctahedron]", "Zr3": "8 Zr (4 at 3.14 and 4 at 3.23 Å) and 4 In at 3.16 Å [cuboctahedron]", "Zr4": "8 Zr (2 at 3.12, 4 at 3.15 and 2 at 3.23 Å), 2 Ta at 3.12 Å and 2 In at 3.20 Å [cuboctahedron]", "Ta": "12 Zr (8 at 3.12 and 4 at 3.15 Å) [cuboctahedron]", "In1 and In2": "12 Zr at 3.15 to 3.20 Å [cuboctahedron]"}, "lowest_mixture_of_other_formulas": [{"formula": "Zr3In", "space_group": "Pm-3m", "share_of_atoms": 0.75, "formation_energy_eV_per_atom": -0.298, "structure_is_from": "the Materials Project"}, {"formula": "Zr", "share_of_atoms": 0.188}, {"formula": "Ta", "space_group": "P-42_1m", "share_of_atoms": 0.062, "formation_energy_eV_per_atom": -0.01, "lies_below_the_elements_reference": true, "structure_is_from": "the Materials Project"}], "energy_above_that_mixture_meV_per_atom": 49}, "structure": {"cell": {"a": 4.462, "c": 17.92}, "sites": [["Zr", "1a", 0, 0, 0], ["Zr", "1b", 0, 0, 0.5], ["Zr", "2g", 0, 0, 0.2524], ["Zr", "4i", 0, 0.5, 0.122], ["Zr", "4i", 0, 0.5, 0.3756], ["Ta", "1c", 0.5, 0.5, 0], ["In", "1d", 0.5, 0.5, 0.5], ["In", "2h", 0.5, 0.5, 0.2497]], "relaxed_in": "r²SCAN", "before_relaxation": {"source": "a calculated one from the Alexandria database", "space_group": "P4/mmm", "cell": {"a": 4.462, "c": 17.972}, "sites": [["Zr", "1a", 0, 0, 0], ["Zr", "1b", 0, 0, 0.5], ["Zr", "2g", 0, 0, 0.2517], ["Zr", "4i", 0, 0.5, 0.1223], ["Zr", "4i", 0, 0.5, 0.3757], ["Ta", "1c", 0.5, 0.5, 0], ["In", "1d", 0.5, 0.5, 0.5], ["In", "2h", 0.5, 0.5, 0.2499]]}}, "notes_on_the_results": {"notes": ["No lower state came from starting with parallel or opposed spins."]}, "run_times": {"relaxation_and_ground_state": ["The learned potential PET-MAD, first guess at the structure, which DFT may not use (16 atoms): 13 s on 4 vCPUs (Intel Xeon).", "r²SCAN single point, 13 runs (16 atoms): from 25 s (98 k-points, light settings) to 2.0 min (98 k-points, spin-polarised, light settings) on 4 vCPUs (Intel Xeon), summing to 13 min.", "r²SCAN single point (16 atoms, 676 k-points): 22 s on 16 vCPUs (AMD EPYC).", "r²SCAN relaxation (16 atoms, 100 k-points, 5 steps): 8 s on 16 vCPUs (AMD EPYC).", "r²SCAN single point with band energies (16 atoms, 243 k-points, bands at 77 k-points): 15 s on 16 vCPUs (AMD EPYC).", "r²SCAN single point with density of states (16 atoms, 50 k-points, 400-point k-mesh for the density of states): 8 s on 16 vCPUs (AMD EPYC).", "r²SCAN+SOC single point with density of states (16 atoms, 50 k-points, 400-point k-mesh for the density of states): 56 s on 16 vCPUs (Intel Xeon).", "Together these used 80 vCPU-minutes."]}}